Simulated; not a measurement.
{"what": "The least recoil energy that knocks H off a surface, as in sputtering and in the ion step of plasma atomic layer etching", "surface": "Si(111), with one H on each top Si atom, then modified (added H: 2 in the cell, or 1.7 per nm²)", "kick": "It's given to the H atom, along the outward normal.", "series": "Other records change the material, its ending, the modifier, its coverage, the kicked atoms or the angle.", "method": "Born–Oppenheimer molecular dynamics in plane-wave PAW DFT, with r²SCAN in VASP, a cutoff of 400 eV and no dipole correction. It has a shifted 2×2 mesh, Gaussian smearing of 0.08 eV, whose free energy it follows, and the PAW files H and Si.", "search": "The kicked atoms are given one common velocity, and the rest start still, at 0 K. Velocity Verlet moves them on VASP's forces, with no thermostat and a time step that keeps each move under about 0.1 Å. As bonds stretch, the electrons are solved again from spin-polarised starts, and a lower state is taken. A trial near the threshold then goes back to about where that state became the lower. The energy that it still gains is added to the outward motion of the kicked atoms and their ligands. A trial ends once the leading atom has turned back, or has come clear, with whatever it carries, by 2.5 Å more than the covalent radii's sum and at least 4 Å, or by 0.8 Å less once it's over the whole slab and pulled by under 0.2 eV/Å. One that does neither in 1.6 ps or 700 steps, or that nears the slab's next image, counts as not leaving. One that is clear counts as leaving if it has energy to spare. That is its kinetic energy along the normal, less the binding that remains and the numerical drift of the total energy, of which a hot molecule, or one with atoms that weren't kicked, is charged only its rise's share. The binding comes from the slab and the fragment calculated apart, each neutral and as it stands. Kicks are tried until one that takes it off and one that doesn't lie within 6%. That assumes that a stronger kick never does less, which can fail where the atom runs into others or can take them with it. Where that seemed likely, a weaker kick was tried too.", "limits": "This is one site and one direction, and counts only the first flight. What leaves is taken to be neutral, and the electrons stay in their lowest state that was found. Their total spin is free to change, which a real flight may be too quick for, and would then cost more. There are no vibrations, which would spread the threshold, and no spin–orbit coupling, which would lower it for a heavy open-shell atom. It isn't the ion energy at which sputtering begins, since an ion passes on only part of its energy, and that has to be turned outwards.", "check_against_measurements": "Three thresholds in r²SCAN were checked against electron-beam damage. A threshold's largest part is the energy to free an atom, which was checked by 24 elements' cohesive energies, without zero-point or spin–orbit terms. In r²SCAN those are a mean of 0.36 eV (6%) off, and the differences between elements 0.51 eV (25%), of which 94% have the right sign. The three thresholds meet the marks that were set beforehand, but those differences miss theirs, of 20%, so a comparison between elemental solids is rough. Its bonds to other elements weren't checked.", "slab": "H₂₀Si₅₄, over 115 Å². The slab was cut from the bulk crystal, with 3 bilayers and an H-capped back. The lowest bilayer and its H are held. The modified layer is the lowest, in r²SCAN+rVV10 in our DFT code, of those that learned potentials proposed after 3,634 trial structures. A plasma leaves a layer that is less ordered, and often thicker. Its lattice is r²SCAN+rVV10's, from our DFT code. Its free atoms were relaxed in r²SCAN in VASP, to a largest force of 0.02 eV/Å.", "threshold_in_r²SCAN": {"eV": 3.5, "between_eV": [3.404, 3.591], "found": "as the middle of those two kicks, to within 2.7%", "the_H_leaves_just_above_it_as": "H", "ratio_to_the_frozen_removal_energy": 1.01}, "the_kicked_atoms": {"about": "In r²SCAN, before the kick. Bonds are judged by distance, up to 1.25 times the covalent radii's sum, but none is counted between a compound's cations, and only one for an H on a non-metal. Bader's charges scatter by about 0.1 e between like atoms, and divide a bond between the host's own atoms unreliably.", "kicked_mass_Da": 1.0, "depth_of_the_H_under_the_highest_atom_Å": 0.0, "bonds_to_the_rest_Å": {"H–Si": [1.5]}, "Bader_charges_e": {"the_kicked_H": -0.61, "mean_of_the_atoms_that_hold_it": {"Si": 0.61}}, "the_slab's_gap_on_these_k_points_eV": 1.52}, "frozen_removal_energy": {"about": "The energy to take the kicked atoms far away with every atom frozen, theirs and the slab's, as single points on the r²SCAN structure. The slab and the free atoms are each neutral, and each the lowest that a few starting spins led to. The other methods start from r²SCAN's electronic states, and only rVV10 has long-range dispersion. Nothing relaxes, so it's more than a desorption energy.", "eV": {"r²SCAN": 3.45, "r²SCAN+rVV10": 3.46, "PBEsol": 3.47, "RPBE": 3.3, "HSE06": 3.45}, "the_methods": "agree that it costs energy", "spread_eV": 0.17, "spread_%_of_r²SCAN's": 4.9, "moments_in_r²SCAN_μB": {"free H": 1, "the slab that is left": 1.0}}, "trials_in_r²SCAN": [{"kick_eV": 3.404, "outcome": "the H turned back", "after_fs": 43, "steps_calculated": 34, "highest_rise_Å": 2.22, "gained_by_changes_of_spin_state_eV": 0.01, "drift_of_the_total_energy_%_of_the_kick": 0.3}, {"kick_eV": 3.591, "outcome": "H leaves", "after_fs": 21, "steps_calculated": 27, "highest_rise_Å": 2.36, "kinetic_energy_along_the_normal_eV": 0.17, "binding_that_remains_eV": 0.08, "spare_eV": 0.08, "gained_by_changes_of_spin_state_eV": 0.01, "drift_of_the_total_energy_%_of_the_kick": 0.3}, {"kick_eV": 5.133, "outcome": "H leaves", "after_fs": 10, "steps_calculated": 26, "highest_rise_Å": 2.32, "kinetic_energy_along_the_normal_eV": 1.75, "binding_that_remains_eV": 0.08, "spare_eV": 1.65, "gained_by_changes_of_spin_state_eV": 0.02, "drift_of_the_total_energy_%_of_the_kick": 0.3}], "the_slowest_flight_that_left": {"about": "In r²SCAN, after the kick of 3.591 eV. The rise, the kinetic energy and the pull are along the normal, for the centre of mass of the kicked atoms with any ligands that hung on them, less any that have broken away. Their moment is that within the PAW spheres, which hold only part of it.", "columns": ["fs", "rise_Å", "kinetic_energy_eV", "the_cell's_potential_energy_eV", "pull_back_eV_per_Å", "moment_μB"], "rows": [[2.18, 0.53, 2.47, 1.13, 2.9, 0.0], [5.09, 1.05, 1.08, 2.5, 2.3, 0.0], [9.58, 1.57, 0.47, 3.1, 0.71, 0.32], [14.97, 2.01, 0.26, 3.32, 0.33, 0.36]], "hardest_pull_eV_per_Å": 2.9, "at_a_rise_of_Å": 0.53, "as_H_comes_clear": {"angle_from_the_normal_deg": 0, "kinetic_energy_of_its_sideways_motion_eV": 0.0, "kinetic_energy_of_the_slab_eV": 0.03, "largest_move_of_an_atom_of_the_slab_Å": 0.07}}, "least_energy_of_a_particle_that_could_give_the_kick": {"about": "By the kinematics of one elastic head-on collision, from the r²SCAN threshold. They hold only for one direct hit from behind the atom, as by an electron that has crossed a thin foil, and aren't thresholds for a plasma's ions.", "an_ion_eV": {"He": 5.44, "Ne": 19.3, "Ar": 36.4, "Kr": 74.4, "Xe": 116.0}, "an_electron_keV": 1.61}, "tests_of_the_method": {"The frozen removal energy in r²SCAN on a Γ-centred 3×3 mesh": {"eV": 3.45, "difference_eV": 0.0, "difference_%": 0.1}}, "structure": {"about": "In Å, with atoms counted from 0.", "cell": [[11.531, 0.0, 0.0], [-5.766, 9.986, 0.0], [0.0, 0.0, 24.7]], "symbols": ["Si", "Si", "Si", "Si", "Si", "Si", "Si", "Si", "Si", "Si", "Si", "Si", "Si", "Si", "Si", "Si", "Si", "Si", "H", "H", "H", "H", "H", "H", "H", "H", "H", "Si", "Si", "Si", "Si", "Si", "Si", "Si", "Si", "Si", "Si", "Si", "Si", "Si", "Si", "Si", "Si", "Si", "Si", "Si", "Si", "Si", "Si", "Si", "Si", "Si", "Si", "Si", "Si", "Si", "Si", "Si", "Si", "Si", "Si", "Si", "Si", "H", "H", "H", "H", "H", "H", "H", "H", "H", "H", "H"], "positions": [[1.922, 7.767, 3.496], [5.766, 1.11, 3.496], [3.844, 4.438, 3.496], [5.766, 7.767, 3.496], [9.609, 1.11, 3.496], [7.687, 4.438, 3.496], [-1.922, 7.767, 3.496], [1.922, 1.11, 3.496], [0.0, 4.438, 3.496], [0.0, 6.658, 4.28], [3.844, 0.0, 4.28], [1.922, 3.329, 4.28], [3.844, 6.658, 4.28], [7.687, 0.0, 4.28], [5.766, 3.329, 4.28], [-3.844, 6.658, 4.28], [0.0, 0.0, 4.28], [-1.922, 3.329, 4.28], [1.922, 7.767, 2.0], [5.766, 1.11, 2.0], [3.844, 4.438, 2.0], [5.766, 7.767, 2.0], [9.609, 1.11, 2.0], [7.687, 4.438, 2.0], [-1.922, 7.767, 2.0], [1.922, 1.11, 2.0], [0.0, 4.438, 2.0], [3.843, 6.656, 6.638], [7.684, 0.003, 6.638], [5.764, 3.33, 6.631], [-3.858, 6.667, 6.618], [-5.764, 9.989, 6.637], [-1.922, 3.314, 6.618], [0.013, 6.667, 6.618], [3.843, 0.002, 6.63], [1.922, 3.33, 6.63], [1.915, 5.545, 7.423], [-0.007, 8.874, 7.423], [3.843, 2.22, 7.422], [5.772, 5.546, 7.423], [3.843, 8.878, 7.418], [7.687, 2.228, 7.423], [-1.923, 5.549, 7.32], [-3.838, 8.874, 7.423], [0.0, 2.228, 7.424], [5.788, 5.552, 9.775], [3.843, 8.879, 9.768], [7.7, 2.24, 9.775], [-1.923, 5.55, 11.219], [-3.835, 8.857, 9.775], [-0.015, 2.241, 9.775], [1.897, 5.552, 9.775], [-0.011, 8.857, 9.775], [3.843, 2.221, 9.775], [3.843, 4.451, 10.517], [1.924, 7.77, 10.534], [5.774, 1.106, 10.517], [7.584, 4.382, 10.76], [5.762, 7.77, 10.534], [9.609, 1.109, 10.534], [0.102, 4.381, 10.761], [-1.923, 7.887, 10.76], [1.912, 1.106, 10.517], [3.843, 4.461, 12.01], [1.922, 7.77, 12.028], [7.067, 4.083, 12.132], [5.763, 7.77, 12.027], [9.608, 1.111, 12.028], [0.618, 4.083, 12.133], [-1.922, 8.484, 12.132], [1.903, 1.101, 12.01], [-1.923, 5.55, 8.816], [-1.923, 5.55, 12.715], [5.783, 1.101, 12.01]], "held_atoms": [0, 1, 2, 3, 4, 5, 6, 7, 8, 9, 10, 11, 12, 13, 14, 15, 16, 17, 18, 19, 20, 21, 22, 23, 24, 25, 26], "kicked_atoms": [72], "direction_of_the_kick": [0, 0, 1], "moves_of_over_0.2_Å_by_the_end_of_the_trial_at_3.591_eV": {"H 72": [0.0, 0.0, 2.36]}}, "run_times": ["r²SCAN relaxation in VASP (74 atoms): 307 s on 32 vCPUs (AMD EPYC).", "single point in VASP (r²SCAN), 6 runs (73 to 74 atoms): 64 to 575 s each on 32 vCPUs (AMD EPYC, Intel Xeon).", "single points of a free atom or molecule in VASP, in several spin states (r²SCAN) (1 atoms): 19 s on 16 vCPUs (Intel Xeon).", "a leg of a r²SCAN trajectory in VASP, 3 runs (74 atoms): 1,330 to 3,250 s each on 32 vCPUs (AMD EPYC, Intel Xeon).", "single points in VASP (r²SCAN, r²SCAN+rVV10, PBEsol, RPBE), 2 runs (73 to 74 atoms): 105 to 154 s each on 32 vCPUs (AMD EPYC).", "single points of a free atom or molecule in VASP, in several spin states (r²SCAN, r²SCAN+rVV10, PBEsol, RPBE) (1 atoms): 44 s on 16 vCPUs (Intel Xeon).", "r²SCAN single point in VASP, with Bader's charges by critic2 (74 atoms): 91 s on 32 vCPUs (AMD EPYC).", "single points in VASP (r²SCAN, HSE06), 2 runs (73 to 74 atoms): 618 to 1,531 s each on 32 vCPUs (AMD EPYC).", "single points of a free atom or molecule in VASP, in several spin states (r²SCAN, HSE06) (1 atoms): 64 s on 16 vCPUs (AMD EPYC)."]}